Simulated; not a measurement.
{"formula": "Ta2Nb4Au3C3", "space_group": "C2/c", "property": "Mössbauer parameters", "of": {"nucleus": "197Au"}, "method": {"name": "r²SCAN", "program": "dft", "known_error": "Those of linear gold(I) were 11 to 38% too small, and those of square-planar gold(III) up to 1.9 mm/s off, most of all where the measured one is near zero."}, "notes": ["Spin–orbit coupling is left out, which can move the gradients at and beside Ta and Au. In our tests it moved some heavy elements' by next to nothing, and Bi's in Bi₂Se₃ by over half.", "The line was fitted to shifts from −1.47 to +2.45 mm/s, so one outside that range may be further off."], "values": {"sites": {"Au1": {"isomer_shift_mm_per_s": null, "quadrupole_splitting_mm_per_s": -4.14, "Vzz_1e21_V_per_m2": -39.0, "asymmetry": 0.0, "Vzz_axis": "at 38° to its shortest bond (to Ta)"}, "Au2": {"isomer_shift_mm_per_s": null, "quadrupole_splitting_mm_per_s": -4.16, "Vzz_1e21_V_per_m2": -39.2, "asymmetry": 0.0, "Vzz_axis": "at 38° to its shortest bond (to Ta)"}}}, "structure": {"cell": {"a": 9.464, "b": 5.468, "c": 14.173, "beta": 102.87}, "sites": [["Ta", "8f", 0.0556, 0.0839, 0.9145], ["Nb", "8f", 0.1122, 0.4184, 0.0863], ["Nb", "8f", 0.2204, 0.4158, 0.4137], ["Au", "4e", 0, 0.5896, 0.25], ["Au", "8f", 0.1635, 0.0803, 0.2497], ["C", "4c", 0.25, 0.25, 0], ["C", "8f", 0.0822, 0.2467, 0.5]], "relaxed_in": "r²SCAN", "starting_structure": "a calculated one from the Open Quantum Materials Database"}, "ground_state": {"method": "r²SCAN", "program": "dft", "energy_above_hull_meV_per_atom": 17, "magnetic_order": "none"}, "notes_on_the_results": {"notes": ["The parameters are for atoms at rest. Velocities are for the γ ray of 77.3 keV. The splitting has the sign of eQVzz, for the ground level's tabulated quadrupole moment Q of +547 mb (Stone, IAEA, INDC(NDS)-0833, 2021). A site's number counts its element's sites in the structure's order.", "At Au1 the isomer shift comes out as +4.32 mm/s.", "At Au2 the isomer shift comes out as +4.28 mm/s.", "By Löwdin's projections in the DFT code, Au1's d orbitals hold 9.56 electrons, and dxy + dx²−y² − (dxz + dyz)/2 − dz² is +0.09, with z along the axis of Vzz; Au2's d orbitals hold 9.56 electrons, and dxy + dx²−y² − (dxz + dyz)/2 − dz² is +0.09, with z along the axis of Vzz. These counts move charge from anions to cations, so they compare only between sites with like neighbours, and to about 0.03 electron. A positive imbalance makes Vzz more positive, but uneven p orbitals, which aren't counted, often outweigh it.", "The isomer shift is against a source in Pt, from the density at the nucleus by a straight line that is fitted to the measured shifts of 12 sites. It misses those by nearly a fifth of their range, so the shift isn't given as a value."]}, "run_times": {"this_property": ["r²SCAN single point with electric field gradients (24 atoms, 576 k-points): 2.7 min on 16 vCPUs (Intel Xeon).", "r²SCAN single point with electric field gradients on a coarser k-mesh as a check (24 atoms, 243 k-points): 85 s on 4 vCPUs (Intel Xeon).", "r²SCAN single point (24 atoms, 243 k-points): 23 s on 16 vCPUs (AMD EPYC).", "Together these used 56 vCPU-minutes."]}}